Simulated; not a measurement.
{"formula": "Rb2Cd2Be3F12", "space_group": "P2_13", "property": "effective masses", "method": {"name": "r²SCAN without spin–orbit coupling or phonons, as the bare bands' conductivity masses, averaged over each edge's carriers at 300 K", "program": "The DFT code and BoltzTraP2 26.3.1", "known_error": "We have no test on bands as narrow as its holes', whose masses depend strongly on the functional, and whose real carriers often hop as small polarons, while in our tests the electrons' masses of 12 semiconductors were 8% off HSE06's."}, "notes": ["The distance to the next band is the least at one k-point, among the states within 0.1 eV of the edge.", "The remaining notes are on the crystal's structure and ground state.", "The gap of a halide in r²SCAN is typically 25 to 35% too narrow, by our tests."], "structure": {"cell": {"a": 10.397}, "sites": [["Rb", "4a", 0.0563, 0.0563, 0.0563], ["Rb", "4a", 0.2945, 0.2945, 0.2945], ["Cd", "4a", 0.5773, 0.5773, 0.5773], ["Cd", "4a", 0.8352, 0.8352, 0.8352], ["Be", "12b", 0.0258, 0.7399, 0.1249], ["F", "12b", -0.0038, 0.6011, 0.167], ["F", "12b", 0.0092, 0.8303, 0.242], ["F", "12b", 0.0228, 0.9288, 0.7877], ["F", "12b", 0.0708, 0.164, 0.7507]], "relaxed_in": "r²SCAN", "starting_structure": "a measured one from the Crystallography Open Database"}, "values": {"electron_mass_mₑ": 0.66, "electron_density_of_states_mass_mₑ": 0.65, "effective_density_of_conduction_states_at_300_K_per_cm3": 1.3e+19, "conduction_bottom_at": "Γ", "distance_to_the_next_conduction_band_eV": 0.91, "hole_mass_mₑ": 20, "hole_density_of_states_mass_mₑ": 19, "effective_density_of_valence_states_at_300_K_per_cm3": 2.1e+21, "valence_top_at": "X", "distance_to_the_next_valence_band_eV": 0.0}, "ground_state": {"method": "r²SCAN", "program": "dft", "energy_above_hull_meV_per_atom": 7, "magnetic_order": "none"}, "notes_on_the_results": {"notes": ["Two bands meet at the valence top, to within 5 meV."]}, "run_times": {"this_property": ["r²SCAN single point with band energies, 8 runs (76 atoms, 3×3×3 k-mesh): from 17 s (bands at 8 k-points) to 5.3 min (bands at 160 k-points) on 16 vCPUs, summing to 22 min.", "BoltzTraP2, band interpolation and Boltzmann transport (76 atoms, 27 bands, 86 irreducible k-points): 7 s on 4 vCPUs (Intel Xeon).", "Together these used 5.8 vCPU-hours."]}}